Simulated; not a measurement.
{"formula": "Sn2SbSe6", "space_group": "C2/m", "property": "electric field gradients and quadrupole couplings", "method": {"name": "r²SCAN+rVV10", "program": "dft", "known_error": "In our tests on 74 crystals, 83 quadrupole couplings of various elements lay typically 10% from the measured ones, and within 25% four times in five, though small ones can be far off."}, "notes": ["The gradients are for atoms at rest. Vzz is the tensor's principal value of largest size. A coupling is the size of eQVzz/h, for the isotope's tabulated quadrupole moment Q (Stone, IAEA, INDC(NDS)-0833, 2021). A site's number counts its element's sites in the structure's order.", "Spin–orbit coupling is left out, which can move the gradients at and beside Sn and Sb. In our tests it moved some heavy elements' by next to nothing, and Bi's in Bi₂Se₃ by over half."], "caution": "Some of these results are doubtful; see the notes after them.", "structure": {"cell": {"a": 16.845, "b": 3.814, "c": 7.611, "beta": 102.84}, "sites": [["Sn", "4i", 0.3325, 0, 0.6647], ["Sb", "2a", 0, 0, 0], ["Se", "4i", 0.1689, 0, 0.0827], ["Se", "4i", 0.1675, 0, 0.5884], ["Se", "4i", 0.499, 0, 0.7365]], "relaxed_in": "r²SCAN+rVV10", "starting_structure": "a calculated one from the Alexandria database"}, "values": {"sites": {"Sn": {"Vzz_1e21_V_per_m2": 0.93, "asymmetry": 0.14}, "Sb": {"Vzz_1e21_V_per_m2": -1.46, "asymmetry": 0.72, "Vzz_axis": "along b", "isotope": "121Sb", "quadrupole_coupling_size_MHz": 19.1, "highest_NQR_line_MHz": 5.29}, "Se1": {"Vzz_1e21_V_per_m2": -7.3, "asymmetry": 0.34}, "Se2": {"Vzz_1e21_V_per_m2": -8.58, "asymmetry": 0.09}, "Se3": {"Vzz_1e21_V_per_m2": -8.1, "asymmetry": 0.73}}}, "ground_state": {"method": "r²SCAN+rVV10", "program": "dft", "energy_above_hull_meV_per_atom": 21, "magnetic_order": "none"}, "notes_on_the_results": {"notes": ["By Löwdin's projections, Sb's p orbital along the axis of Vzz holds 0.86 electrons, and the two across it 0.84 each on average. These counts move charge from anions to cations, so they compare only between sites with like neighbours, and to about 0.03 electron. In our tests an imbalance of under 0.2 electron followed the gradient poorly.", "At Sn, Se1, Se2 and Se3, a coarser mesh of k-points may change the gradient by up to a quarter, or by 0.04 × 10²¹ V/m² where it is small."]}, "run_times": {"this_property": ["r²SCAN+rVV10 single point with electric field gradients, 2 runs (9 atoms): 26 s (972 k-points) and 41 s (1,728 k-points) on 16 vCPUs (AMD EPYC).", "r²SCAN+rVV10 single point (9 atoms, 392 k-points): 22 s on 16 vCPUs (AMD EPYC).", "Together these used 24 vCPU-minutes."]}}